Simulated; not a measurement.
{"formula": "Cu2Ga2Se7Cl8", "space_group": "C2/c", "property": "relaxed structure and formation energy", "method": {"name": "r²SCAN+rVV10", "program": "dft", "known_error": "On layered crystals in our tests, it missed measured formation enthalpies by 0.08 eV per atom and volumes by 1.9% on average. Its competing phases and elements may have used any of our builds. Put on one zero, their energies agreed within 0.13 meV per atom in nine of ten, but about one magnetic run in fifty ended in another state."}, "notes": ["The hull is built from a list of measured and predicted phases of these elements, in the same method. Most of those were relaxed by a learned potential and then loosely by DFT, which in a few left the potential's cell as it was.", "In our tests the cohesive energies of 22 transition metals missed by 0.4 eV per atom on average, and a compound carries its elements' errors in proportion.", "A label such as Se1 counts that element's sites, in the structure's order.", "The formation energy is relative to fcc Cu, α-Ga, trigonal Se and Cl₂ molecules.", "Our list of phases has no other structure of this formula, so none was compared.", "r²SCAN binds monovalent Cu in halides too weakly against divalent Cu and the metal, by 0.3 to 0.5 eV for each Cu atom in our tests against measurement. So it makes the real CuCl, CuBr and CuI unstable, and halides with less Cu too stable.", "r²SCAN+rVV10 puts Cu's and Ag's filled d levels too high, so such a compound's gap is typically 1 to 2 eV too narrow, and can close."], "structure": {"cell": {"a": 9.094, "b": 16.108, "c": 14.353, "beta": 101.56}, "sites": [["Cu", "8f", 0.1374, 0.1069, 0.3722], ["Ga", "8f", 0.0025, 0.3098, 0.4997], ["Se", "4e", 0, 0.9182, 0.25], ["Se", "8f", 0.0586, 0.0102, 0.1362], ["Se", "8f", 0.0805, 0.5045, 0.6964], ["Se", "8f", 0.2465, 0.0972, 0.237], ["Cl", "8f", 0.0048, 0.2345, 0.3705], ["Cl", "8f", 0.0751, 0.2434, 0.6313], ["Cl", "8f", 0.1816, 0.4029, 0.4898], ["Cl", "8f", 0.2136, 0.3691, 0.0163]], "relaxed_in": "r²SCAN+rVV10", "before_relaxation": {"source": "a calculated one from the Materials Cloud three-dimensional crystals database, as copied in the data set Massive Atomic Diversity", "space_group": "C2/c", "cell": {"a": 9.209, "b": 16.357, "c": 14.276, "beta": 101.99}, "sites": [["Cu", "8f", 0.1357, 0.1075, 0.373], ["Ga", "8f", 0.0089, 0.3094, 0.5008], ["Se", "4e", 0, 0.9216, 0.25], ["Se", "8f", 0.0584, 0.013, 0.1367], ["Se", "8f", 0.0787, 0.4967, 0.6958], ["Se", "8f", 0.2423, 0.1008, 0.2377], ["Cl", "8f", 0.0083, 0.2319, 0.3723], ["Cl", "8f", 0.0766, 0.2454, 0.6351], ["Cl", "8f", 0.1864, 0.4008, 0.4889], ["Cl", "8f", 0.2031, 0.3701, 0.0199]]}}, "values": {"formation_energy_eV_per_atom": -0.75, "energy_above_hull_meV_per_atom": 0, "cohesive_energy_eV_per_atom": 3.05, "band_gap_eV": 1.78, "gap_is_direct": false, "least_direct_gap_eV": 1.83, "density_g_per_cm3": 3.56, "volume_Å3_per_atom": 27.1, "magnetic_order": "none", "dimensions_of_bonding": 2, "is_polar": false, "nearest_neighbours_Å": {"Ga–Cl": 2.16, "Cu–Cl": 2.31, "Se–Se": 2.33}, "neighbours": {"Cu": "2 Cl at 2.31 and 2.38 Å and 2 Se at 2.35 Å [CuCl₂Se₂ tetrahedron, angles 101 to 114°]", "Ga": "4 Cl (2 at 2.16, 1 at 2.22 and 1 at 2.24 Å) [GaCl₄ tetrahedron, angles 101 to 115°]", "Se1 and Se3": "2 Se at 2.33 to 2.34 Å (101 to 102° apart)", "Se2 and Se4": "2 Se at 2.34 to 2.45 Å and 1 Cu at 2.35 Å", "Cl1 and Cl3": "1 Ga at 2.22 to 2.24 Å and 1 Cu at 2.31 to 2.38 Å (Ga–Cl–Cu 108 to 124°)", "Cl2 and Cl4": "1 Ga at 2.16 Å"}, "shortest_distances_of_other_pairs_Å": {"Cu–Ga": 3.67, "Cu–Cu": 3.88}, "lowest_mixture_of_other_formulas": [{"formula": "Ga2Se2Cl7", "space_group": "P2_1/c", "share_of_atoms": 0.579, "formation_energy_eV_per_atom": -1.091, "structure_is_by_analogy": true}, {"formula": "CuSe2Cl", "space_group": "P2_1/c", "share_of_atoms": 0.21, "formation_energy_eV_per_atom": -0.38, "structure_is_from": "the Materials Project"}, {"formula": "CuSe2", "space_group": "Pnnm", "share_of_atoms": 0.158, "formation_energy_eV_per_atom": -0.147, "structure_is_from": "the Materials Project"}, {"formula": "Se", "share_of_atoms": 0.053}], "energy_above_that_mixture_meV_per_atom": -16}, "notes_on_the_results": {"notes": ["DFT reaches this structure both by itself and after a learned potential has taken the relaxation's first steps. No distortion of lower symmetry was looked for, except any that an order of spins or orbitals brings, so the crystal may be unstable against one.", "Through its 2 Se and 2 Cl, Cu shares corners with 2 Ga. Through its 4 Cl, Ga shares corners with 2 Cu.", "The strongest bonds, judged by their lengths, form layers, and the shortest contact between those is Se–Cl at 3.26 Å.", "No moments survive from a start with parallel spins.", "The band gap is indirect, from a point near k = (0.07, 1, 0.33) to the zone-boundary point k = (0.5, 0.5, 0). The least direct gap lies at the zone-boundary point k = (0, 1, 0). Here k is in the reciprocal axes of the conventional cell."]}, "run_times": {"relaxation_and_ground_state": ["The learned potential PET-MAD, first guess at the structure, which DFT may not use (38 atoms): 17 s on 4 vCPUs (AMD EPYC).", "r²SCAN+rVV10 single point, 2 runs (38 atoms, 12 k-points, spin-polarised): 21 to 24 s each on 16 vCPUs (AMD EPYC).", "r²SCAN+rVV10 relaxation, 4 runs (38 atoms): from 23 s (40 k-points, 2 steps) to 48 s (12 k-points, 10 steps) on 16 vCPUs (AMD EPYC), summing to 2.0 min.", "r²SCAN+rVV10 single point with band energies, 3 runs (38 atoms, 12 k-points): from 21 s (bands at 15 k-points) to 50 s (bands at 67 k-points) on 16 vCPUs (AMD EPYC), summing to 97 s.", "Together these used 72 vCPU-minutes."]}}